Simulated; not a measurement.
{"formula": "Cu6Au5In", "space_group": "Cmmm", "property": "plasma frequency and Fermi velocity", "method": {"name": "r²SCAN", "program": "The DFT code and BoltzTraP2 26.3.1", "known_error": "In our tests on 28 metals, its plasma frequencies missed the measured ones by 13% in the median and were mostly too high, most of all in the magnets Fe and FeSn, at 1.7 and 2.6 times the measured."}, "notes": ["BoltzTraP2 interpolated the bands from 1367 irreducible k-points. The sums over the Fermi surface are at 300 K, without spin–orbit coupling. The plasma frequency is Drude's, unscreened. All electrons are taken to have one mean free path λ, which isn't calculated. Correlations that make electrons heavier are left out."], "values": {"plasma_frequency_eV": 7.59, "rms_fermi_velocity_1e5_m_per_s": 10.7, "resistivity_times_mean_free_path_1e-16_ohm_m2": 9.4, "lowest_plasma_frequency_eV": 7.35, "highest_plasma_frequency_eV": 7.72, "resistivity_times_mean_free_path_along_best_axis_1e-16_ohm_m2": 9.05, "resistivity_times_mean_free_path_along_worst_axis_1e-16_ohm_m2": 9.88}, "structure": {"cell": {"a": 4.073, "b": 12.233, "c": 7.133}, "sites": [["Cu", "4k", 0, 0, 0.2427], ["Cu", "8n", 0, 0.3307, 0.2471], ["Au", "2b", 0.5, 0, 0], ["Au", "4i", 0, 0.1666, 0], ["Au", "4j", 0, 0.165, 0.5], ["In", "2c", 0.5, 0, 0.5]], "relaxed_in": "r²SCAN", "starting_structure": "a calculated one from the Alexandria database"}, "ground_state": {"method": "r²SCAN", "program": "dft", "energy_above_hull_meV_per_atom": 30, "magnetic_order": "none"}, "notes_on_the_results": {"notes": ["The plasma frequency is 7.72 eV along a, 7.70 along b and 7.35 along c, with a root mean square of 7.59. On their own k-mesh, these sums have 0.29 states per eV and atom at the Fermi level.", "The resistivity times λ is 9.05 × 10⁻¹⁶ Ω m² along a, 9.31 along b and 9.88 along c, with a harmonic mean of 9.40.", "The remaining notes are on the crystal's structure and ground state.", "The crystal's relaxation began in space group P2/m with 12 atoms in the primitive cell, and ended within 0.03 Å of the higher symmetry of space group Cmmm."]}, "run_times": {"this_property": ["r²SCAN single point with band energies, 8 runs (12 atoms, 240 k-points): from 7 s (bands at 88 k-points) to 38 s (bands at 320 k-points) on 16 vCPUs, summing to 3.4 min.", "BoltzTraP2, band interpolation and Boltzmann transport, 4 runs (12 atoms, 7 bands): from 13 s (88 irreducible k-points) to 23 s (1,367 irreducible k-points) on 4 vCPUs (AMD EPYC), summing to 65 s.", "Together these used 59 vCPU-minutes."]}}